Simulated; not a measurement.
{"formula": "AgCoCrF6", "space_group": "P-31c", "property": "relaxed structure and formation energy", "method": {"name": "r²SCAN+U (U = 2.3 eV on Co and 1 eV on Cr)", "program": "dft", "known_error": "On oxides and halides with a U in our tests, it missed measured formation enthalpies by 0.03 eV per atom and volumes by 1% on average. Its competing phases and elements may have used any of our builds. Put on one zero, their energies agreed within 0.13 meV per atom in nine of ten, but about one magnetic run in fifty ended in another state."}, "notes": ["A learned potential took the relaxation's first steps, and DFT finished it. No distortion of lower symmetry was looked for, except any that an order of spins or orbitals brings, so the crystal may be unstable against one.", "The hull is built from a list of measured and predicted phases of these elements, in the same method. Most of those were relaxed by a learned potential and then loosely by DFT, which in a few left the potential's cell as it was.", "The energies of the metals with a U, and of O₂, F₂ and Cl₂, each have a shift that is fitted to measured formation enthalpies.", "In our tests on fluorides of Cr and Co, the method favoured the metal's higher valence by about 0.2 eV per metal atom, which bears on the energy above the hull.", "The formation energy is relative to fcc Ag, Co's fitted energy, Cr's fitted energy and F₂'s fitted energy.", "Our list of phases has no other structure of this formula, so none was compared.", "In our tests on five chlorides and bromides, the gap in r²SCAN with a U was up to 1.5 eV too narrow. We have tested no fluoride, whose gap may be several eV too narrow.", "r²SCAN+U can choose the wrong magnetic order, or give one to a crystal that really has none."], "caution": "Some of these results are doubtful; see the notes after them.", "structure": {"cell": {"a": 5.287, "c": 10.243}, "sites": [["Ag", "2b", 0, 0, 0], ["Co", "2c", "1/3", "2/3", 0.25], ["Cr", "2d", "2/3", "1/3", 0.25], ["F", "12i", 0.0185, 0.373, 0.6481]], "relaxed_in": "r²SCAN+U (U = 2.3 eV on Co and 1 eV on Cr)", "before_relaxation": {"source": "a calculated one from the Alexandria database", "space_group": "P-31c", "cell": {"a": 5.373, "c": 10.445}, "sites": [["Ag", "2b", 0, 0, 0], ["Co", "2c", "1/3", "2/3", 0.25], ["Cr", "2d", "2/3", "1/3", 0.25], ["F", "12i", 0.0157, 0.3729, 0.6484]]}}, "values": {"formation_energy_eV_per_atom": -2.388, "energy_above_hull_meV_per_atom": 29, "band_gap_eV": 3.18, "gap_is_direct": false, "least_direct_gap_eV": 3.21, "density_g_per_cm3": 4.46, "volume_Å3_per_atom": 13.78, "magnetic_order": "ferromagnetic", "kind_of_order_is_decided_in_this_method": false, "net_moment_μB_per_formula_unit": 6.0, "dimensions_of_bonding": 3, "is_polar": false, "nearest_neighbours_Å": {"Cr–F": 1.92, "Co–F": 2.05, "Ag–F": 2.45}, "neighbours": {"Ag": "6 F at 2.45 Å [AgF₆ octahedron, angles 86 to 94°]", "Co": "6 F at 2.05 Å [CoF₆ octahedron, angles 76 to 96°]", "Cr": "6 F at 1.92 Å [CrF₆ octahedron, angles 83 to 93°]", "F": "1 Cr at 1.92 Å, 1 Co at 2.05 Å (Cr–F–Co 100°) and 1 Ag at 2.45 Å"}, "shortest_distances_of_other_pairs_Å": {"Co–Cr": 3.05, "Ag–Co": 3.98, "Ag–Cr": 3.98}, "lowest_mixture_of_other_formulas": [{"formula": "Ag2CrF5", "space_group": "C2/c", "share_of_atoms": 0.444, "formation_energy_eV_per_atom": -2.145, "structure_is_from": "Alexandria"}, {"formula": "CoF2", "space_group": "P4_2/mnm", "share_of_atoms": 0.333, "formation_energy_eV_per_atom": -2.363, "structure_is_from": "the Materials Project"}, {"formula": "CrF3", "space_group": "R-3c", "share_of_atoms": 0.222, "formation_energy_eV_per_atom": -3.044, "structure_is_from": "the Materials Project"}], "energy_above_that_mixture_meV_per_atom": 29}, "notes_on_the_results": {"notes": ["Through its 6 F, Ag shares corners with 6 Co and 6 Cr. Through its 6 F, Co shares edges with 3 Cr, and corners with 6 Ag. Through its 6 F, Cr shares edges with 3 Co, and corners with 6 Ag.", "The magnetic order is undecided, since the lowest states are too close to rank with confidence.", "The gap depends on the order: in r²SCAN+U and on the same k-points, another state, with opposed spins and no net moment, has a gap that is 0.14 eV wider.", "Occupations of the d shells' natural orbitals, out of 1 for each spin, with U = 2.3 eV on Co and 1 eV on Cr: Co, majority 1.00 × 5 and minority 1.00 × 2, 0.09 × 2, 0.03; Cr, majority 0.97 × 3, 0.24 × 2 and minority 0.20 × 2, 0.09 × 2, 0.08.", "The electrons with a U may settle in several states, and this is the lowest that a search found in this cell.", "The band gap is indirect, from Γ to a point near k = (0.44, −0.22, 0.32). Both edges of the gap belong to the majority spin. The least direct gap within one spin lies at Γ. Here k is in the reciprocal axes of the conventional cell."]}, "run_times": {"relaxation_and_ground_state": ["The learned potential PET-OMat, first guess at the structure, which DFT may not use (18 atoms): 9 s on 4 vCPUs (AMD EPYC).", "r²SCAN+U single point, 13 runs: from 4 s (18 atoms, 32 k-points, light settings) to 18 s (18 atoms, 48 k-points, spin-polarised) on 4 vCPUs (AMD EPYC), summing to 2.5 min.", "r²SCAN+U single point, 9 runs (spin-polarised): from 14 s (18 atoms, 196 k-points) to 20 s (36 atoms, 16 k-points, light settings) on 16 vCPUs (AMD EPYC), summing to 2.5 min.", "r²SCAN+U search for the lowest filling of the orbitals, 2 runs (18 atoms, 12 k-points, spin-polarised, light settings): 14 to 65 s each on 4 vCPUs (AMD EPYC).", "r²SCAN+U relaxation (18 atoms, 48 k-points, spin-polarised, 7 steps): 16 s on 16 vCPUs (AMD EPYC).", "r²SCAN+U single point with band energies, 3 runs (18 atoms, 196 k-points, spin-polarised): from 10 s (bands at 12 k-points) to 15 s (bands at 37 k-points) on 16 vCPUs (AMD EPYC), summing to 36 s.", "Together these used 70 vCPU-minutes."]}}